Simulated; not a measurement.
{"formula": "BiInSe3", "space_group": "R3m", "property": "effective masses", "method": {"name": "r²SCAN+rVV10 without spin–orbit coupling or phonons, as the bare bands' conductivity masses, averaged over each edge's carriers at 300 K", "program": "The DFT code and BoltzTraP2 26.3.1"}, "notes": ["A carrier's mass is the harmonic mean over directions.", "The distance to the next band is the least at one k-point, among the states within 0.1 eV of the edge.", "Spin–orbit coupling on its heavy atoms can change the masses markedly.", "Coordinates of k are in the reciprocal axes of the conventional cell.", "The remaining notes are on the crystal's structure and ground state.", "The ground state's two gaps alone don't show whether spin–orbit coupling has inverted the bands.", "Without spin–orbit coupling, the gap in r²SCAN+rVV10 of a compound of Pb, Bi or Po can be far wider than the real one, as it is in PbTe and Bi₂Te₃.", "With spin–orbit coupling a gap in r²SCAN+rVV10 is usually too narrow, unless the bands are inverted, so it needn't be nearer the real one than the gap without."], "caution": "Some of these results are doubtful; see the notes after them.", "values": {"electron_mass_mₑ": 0.3, "electron_masses_by_direction_mₑ": {"in the ab plane": 0.27, "along c": 0.37}, "electron_density_of_states_mass_mₑ": 0.86, "effective_density_of_conduction_states_at_300_K_per_cm3": 2e+19, "conduction_bottom_at": "zone-boundary point k = (0, 0, 1.5)", "distance_to_the_next_conduction_band_eV": 1.27, "hole_mass_mₑ": 0.57, "hole_masses_by_direction_mₑ": {"in the ab plane": 0.73, "along c": 0.4}, "hole_density_of_states_mass_mₑ": 1.5, "effective_density_of_valence_states_at_300_K_per_cm3": 4.6e+19, "valence_top_at": "near k = (0, 0.06, 1.44)", "distance_to_the_next_valence_band_eV": 0.64}, "structure": {"cell": {"a": 4.046, "c": 28.747}, "sites": [["Bi", "3a", 0, 0, 0], ["In", "3a", 0, 0, 0.2021], ["Se", "3a", 0, 0, 0.3886], ["Se", "3a", 0, 0, 0.5968], ["Se", "3a", 0, 0, 0.8233]], "relaxed_in": "r²SCAN+rVV10", "starting_structure": "a calculated one from the Materials Project"}, "ground_state": {"method": "r²SCAN+rVV10", "program": "dft", "energy_above_hull_meV_per_atom": 4, "magnetic_order": "none"}, "notes_on_the_results": {"on_the_method": {"known_error": "Spin–orbit coupling takes much of this crystal's gap, so these masses can be far off, which our tests don't cover."}}, "run_times": {"this_property": ["r²SCAN+rVV10 single point with band energies, 2 runs (5 atoms, 100 k-points): 9 s (bands at 49 k-points) and 12 s (bands at 1 k-point) on 4 vCPUs (AMD EPYC).", "r²SCAN+rVV10 single point with band energies, 5 runs (5 atoms, 100 k-points): from 8 s (bands at 277 k-points) to 20 s (bands at 256 k-points) on 16 vCPUs, summing to 62 s.", "BoltzTraP2, band interpolation and Boltzmann transport (5 atoms, 2 bands, 809 irreducible k-points): 41 s on 4 vCPUs (AMD EPYC).", "Together these used 21 vCPU-minutes."]}}